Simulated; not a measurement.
{"formula": "Li2PmSmSe4", "space_group": "P2/m", "property": "relaxed structure and formation energy", "method": {"name": "r²SCAN", "program": "our DFT code", "known_error": "On compounds of trivalent lanthanides with 4f in the core in our tests, it missed measured volumes by 1.5% and five formation enthalpies by 0.1 eV per atom on average. Its competing phases and elements may have used any of our builds. Put on one zero, their energies agreed within 0.13 meV per atom in nine of ten, but about one magnetic run in fifty ended in another state."}, "notes": ["A learned potential took the relaxation's first steps, and DFT finished it. No distortion of lower symmetry was looked for, except any that an order of spins or orbitals brings, so the crystal may be unstable against one.", "The hull is built from a list of measured and predicted phases of these elements, in the same method. Most of those were relaxed by a learned potential and then loosely by DFT, which in a few left the potential's cell as it was.", "The density takes Pm's mass number as 145.", "A label such as Li1 counts that element's sites, in the structure's order.", "The formation energy is relative to bcc Li, double hcp Pm, rhombohedral Sm and trigonal Se.", "Our list of phases has no other structure of this formula, so none was compared.", "Pm and Sm are calculated as trivalent, with their 4f electrons held in the core, so those moments and levels are left out. Their PAW files are pslibrary's, regenerated with an added f projector that was set by agreement with VASP.", "Holding 4f in the core leaves false steps in formation energy from one lanthanide to the next. The energy above the hull mostly cancels these steps. A frozen 4f shell overstates the lanthanides' contraction. In our r²SCAN tests against measured cells, insulators' volumes were typically 2% too large with Pr or Nd and 1 to 2% too small with Dy to Tm, against 0.5% too large with Y, La or Lu. Sm's empty 4f level may really lie below the conduction band, and narrow the gap.", "Promethium has no stable isotope, so this crystal is radioactive.", "The gap in r²SCAN is typically 20 to 30% too narrow, by our tests."], "values": {"formation_energy_eV_per_atom": -1.936, "energy_above_hull_meV_per_atom": 0, "band_gap_eV": 1.77, "gap_is_direct": true, "least_direct_gap_eV": 1.77, "density_g_per_cm3": 5.32, "volume_Å3_per_atom": 24.4, "magnetic_order_without_4f_moments": "none", "dimensions_of_bonding": 3, "is_polar": false, "nearest_neighbours_Å": {"Li–Se": 2.87, "Sm–Se": 2.92, "Pm–Se": 2.93}, "neighbours": {"Li1": "6 Se (4 at 2.88 and 2 at 2.89 Å) [LiSe₆ octahedron]", "Li2": "6 Se at 2.87 Å [LiSe₆ octahedron]", "Pm": "6 Se at 2.93 Å [PmSe₆ octahedron]", "Sm": "6 Se at 2.92 Å [SmSe₆ octahedron]", "Se1": "3 Li (2 at 2.87 and 1 at 2.89 Å), 1 Sm at 2.92 Å and 2 Pm at 2.93 Å", "Se2": "3 Li (1 at 2.87 and 2 at 2.88 Å), 2 Sm at 2.92 Å and 1 Pm at 2.93 Å"}, "lowest_mixture_of_other_formulas": [{"formula": "LiPmSe2", "space_group": "R-3m", "share_of_atoms": 0.5, "formation_energy_eV_per_atom": -1.931, "structure_is_by_analogy": true}, {"formula": "LiSmSe2", "space_group": "R-3m", "share_of_atoms": 0.5, "formation_energy_eV_per_atom": -1.942, "structure_is_by_analogy": true}], "energy_above_that_mixture_meV_per_atom": 0}, "structure": {"cell": {"a": 6.949, "b": 4.156, "c": 7.199, "beta": 110.19}, "sites": [["Li", "1a", 0, 0, 0], ["Li", "1f", 0, 0.5, 0.5], ["Pm", "1e", 0.5, 0.5, 0], ["Sm", "1g", 0.5, 0, 0.5], ["Se", "2m", 0.2435, 0, 0.7464], ["Se", "2n", 0.2443, 0.5, 0.2496]], "relaxed_in": "r²SCAN", "before_relaxation": {"source": "a calculated one from the Alexandria database", "space_group": "P2/m", "cell": {"a": 6.949, "b": 4.168, "c": 7.216, "beta": 110.2}, "sites": [["Li", "1a", 0, 0, 0], ["Li", "1f", 0, 0.5, 0.5], ["Pm", "1e", 0.5, 0.5, 0], ["Sm", "1g", 0.5, 0, 0.5], ["Se", "2m", 0.2418, 0, 0.7464], ["Se", "2n", 0.2424, 0.5, 0.2488]]}}, "notes_on_the_results": {"notes": ["Through its 6 Se, Li1 shares edges with 6 Li, 4 Pm and 2 Sm, and corners with 6 Sm. Through its 6 Se, Li2 shares edges with 6 Li, 2 Pm and 4 Sm, and corners with 6 Pm. Through its 6 Se, Pm shares edges with 6 Li, 2 Pm and 4 Sm, and corners with 6 Li. Through its 6 Se, Sm shares edges with 6 Li, 4 Pm and 2 Sm, and corners with 6 Li.", "No moments survive from a start with parallel spins.", "The band gap is direct, at Γ. The conduction bands are as low at the zone-boundary point k = (0.5, 0.5, −0.5), to within 0.01 eV. Here k is in the reciprocal axes of the conventional cell."]}, "run_times": {"relaxation_and_ground_state": ["The learned potential PET-OMat, first guess at the structure, which DFT may not use (8 atoms): 8 s on 4 vCPUs (AMD EPYC).", "Our DFT code, r²SCAN single point, 2 runs (8 atoms): 16 s (210 k-points) and 22 s (54 k-points, spin-polarised) on 4 vCPUs (Intel Xeon).", "Our DFT code, r²SCAN relaxation (8 atoms, 54 k-points, 6 steps): 10 s on 4 vCPUs (Intel Xeon).", "Our DFT code, r²SCAN single point with band energies, 2 runs (8 atoms, 54 k-points): 8 s (bands at 10 k-points) and 19 s (bands at 114 k-points) on 4 vCPUs (Intel Xeon).", "Together these used 5.5 vCPU-minutes."]}}